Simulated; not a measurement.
{"material": "BePd on AlGaN₂(000-1)", "family": "contacts to nitride semiconductors", "design": {"semiconductor": "AlGaN2", "face": "(000-1)", "contact": "BePd"}, "name": "BePd on AlGaN₂(000-1)", "semiconductor": "AlGaN2", "semiconductor_face": "(000-1)", "contact": "BePd", "contact_structure": "relaxed from COD 9008808", "contact_space_group": "Pm-3m", "spin": "none, so any magnetic order is left out", "terminating_element": null, "segregated_element": null, "method": "Periodic cells of alternating semiconductor and contact, each with two interfaces and its own orientation of the contact, which takes the strain. The learned potential PET-MAD chose each cell's endings and arrangement. Our DFT code then relaxed all but the semiconductor's middle in r²SCAN (PAW, 480 eV). A barrier joins r²SCAN's Fermi level to the bulk's HSE06 band edges through the electrostatic potential in that middle, with spin–orbit coupling in the valence edge. It is the named face's, and the interface energy is the mean of that face's and the opposite one's. The interface energy is against the bulk semiconductor and the strained contact, whose strain energy is the learned potential's, at the chemical potentials given, which are in the middle of any range that is left free, and against the pure element for any added atoms. That with no reservoir has each cell at the potentials that favour it least, of those that the two crystals allow with the difference between the two mixed elements held as given. A relaxation has settled once its forces are under 0.12 eV/Å and the next step promises under 0.03 eV, or once they are under 0.35 eV/Å and two steps have gained under 0.03 eV.", "check_against_measurements": {"summary": "This method failed its comparison with measurements on such contacts. Against published electron barriers of 13 contacts on GaN and AlN, it was 1.16 eV off (root mean square), though studies of n-type and p-type layers differ by more than that among themselves. Within one study, the difference between two contacts was 1.00 eV off, which is worse than the 0.42 eV of predicting none. AlGaN₂, BN, most compounds and interface energies are unchecked. That comparison came before the search was made to favour stoichiometric faces, and a rerun of most of its cases was still worse than predicting none. The calculated gaps of GaN and AlN are 3.15 and 5.61 eV, against a measured 3.43 (Liu et al., MRS Proceedings) and 6.02 (Physical Review B 82, 075208, 2010). So these values are this method's, and aren't known to be a real contact's.", "properties": {}}, "notes": ["across this face the ordered alloy is a stack of pure planes, and each face is tried with only three of its four endings, so which parent compound's layer the contact meets, and a surplus of up to a plane, needn't be a preference", "on this polar face the barrier is rough, as the potential's slope in the semiconductor's middle is followed in a straight line to the face", "every interface is clean and at 0 K; the search lets the outer 3 to 4 Å of each crystal mix, which for a reactive metal can take up most or all of the contact, as that may be only 11 Å thick", "the search is short and can miss the lowest arrangement, and the barriers have no image lowering or band bending", "the k-mesh is shifted to leave out the zone's centre, so states at a band's very edge aren't sampled; a negative barrier means that the Fermi level lies in the band, and its size is rough", "VASP supplied the band edges' small steps from the k-mesh to the true extrema, and the spin–orbit shift", "the two mixed elements' chemical potentials differ as the energies of formation of AlN and GaN do, or as nearly as the contact allows", "in choosing the cells, any more or less N than a stoichiometric face has was priced at whichever end of the semiconductor's range of chemical potentials favours it least", "AlGaN₂ is an ordered crystal, which stands for the alloy with equal parts", "the search could add or remove outer atoms, so the element that meets the contact needn't be the one that usually ends this face"], "caution": "Some of these results are doubtful; see the notes after them.", "electron_barrier_eV": 1.9, "hole_barrier_eV": 2.28, "hse06_band_gap_eV": 4.18, "interface_energy_J_per_m2": 0.33, "interface_energy_with_no_reservoir_J_per_m2": 1.51, "values_are": "means over the cells", "cells_without_a_result": 0, "barrier_standard_error_eV": 0.19, "barrier_standard_error_is": "from the 0.27 eV by which such a contact's cells usually scatter", "chemical_potentials_against_the_elements_eV": {"Al": -2.6, "Ga": -0.65, "N": -0.65, "Be": -0.58, "Pd": -0.58}, "cells": [{"contact_face": "(100)", "contact_strains_percent": [-2.1, -3.1], "area_angstrom2": 60.0, "formula": "Al28Be39Ga28N62Pd32", "electron_barrier_eV": 2.06, "hole_barrier_eV": 2.13, "interface_energy_J_per_m2": 0.42, "rough_electron_barrier_at_the_opposite_face_eV": 1.23, "k_mesh": [6, 2, 1], "largest_force_eV_per_angstrom": 0.099, "relaxation_settled": true, "thickest_mixed_layer_angstrom": 0.0, "contact_atoms": 71, "contact_atoms_over_3.6_angstrom_from_the_semiconductors": 40, "structure_from_the_learned_potential": {"lattice_angstrom": [[4.718, 2.724, 0.0], [-7.864, 8.172, 0.0], [3.087, -2.708, 34.845]], "species": ["Be", "Be", "Be", "Be", "Be", "Be", "Be", "Be", "Pd", "Pd", "Pd", "Pd", "Pd", "Pd", "Pd", "Pd", "Be", "Be", "Be", "Be", "Be", "Be", "Be", "Be", "N", "N", "N", "N", "N", "N", "Ga", "Ga", "Ga", "Ga", "Ga", "Ga", "N", "N", "N", "Ga", "N", "N", "N", "N", "Al", "Al", "Al", "Al", "Al", "Al", "Al", "N", "N", "N", "N", "N", "N", "N", "Ga", "Ga", "Ga", "Ga", "Ga", "Ga", "Ga", "N", "N", "N", "N", "N", "N", "N", "Al", "Al", "Al", "Al", "Al", "Al", "Al", "N", "N", "N", "N", "N", "N", "N", "Ga", "Ga", "Ga", "Ga", "Ga", "Ga", "Ga", "N", "N", "N", "N", "N", "N", "N", "Al", "Al", "Al", "Al", "Al", "Al", "Al", "N", "N", "N", "N", "N", "N", "N", "Ga", "Ga", "Ga", "Ga", "Ga", "Ga", "Ga", "N", "N", "N", "N", "N", "N", "N", "Al", "Al", "Al", "Al", "Al", "Al", "Al", "N", "N", "N", "N", "N", "N", "N", "Be", "Be", "Be", "Be", "Be", "Be", "Be", "Pd", "Pd", "Pd", "Pd", "Pd", "Pd", "Pd", "Pd", "Be", "Be", "Be", "Be", "Be", "Be", "Be", "Be", "Pd", "Pd", "Pd", "Pd", "Pd", "Pd", "Pd", "Pd", "Be", "Be", "Be", "Be", "Be", "Be", "Be", "Be", "Pd", "Pd", "Pd", "Pd", "Pd", "Pd", "Pd", "Pd"], "cartesian_positions_angstrom": [[-4.29, 8.419, -13.864], [-6.691, 7.044, -13.864], [-0.551, 7.401, -13.796], [2.149, 2.619, -13.794], [-2.92, 6.032, -13.793], [-0.195, 1.264, -13.79], [0.803, 5.009, -13.757], [-1.559, 3.648, -13.742], [-6.181, 8.903, -12.495], [-4.798, 6.564, -12.496], [-2.442, 7.923, -12.458], [-3.82, 10.268, -12.463], [-1.015, 5.557, -12.443], [2.622, 4.463, -12.441], [-3.391, 4.194, -12.328], [0.278, 3.103, -12.325], [0.206, 0.893, -10.524], [-3.363, 6.407, -10.512], [2.524, 2.337, -10.488], [-0.945, 7.652, -10.475], [0.772, 5.0, -10.489], [-5.518, 7.712, -10.448], [-1.726, 4.684, -10.188], [-1.45, 2.592, -10.164], [-0.264, 3.843, -9.954], [-2.914, 3.434, -9.956], [3.403, 3.625, -9.926], [-6.121, 9.136, -9.916], [-1.842, 6.377, -9.917], [-4.897, 6.303, -9.9], [-0.003, 3.66, -7.988], [-3.151, 3.608, -7.98], [1.597, 0.942, -7.969], [-1.61, 6.339, -7.958], [3.167, 3.642, -7.964], [-4.723, 6.326, -7.955], [1.579, 2.749, -7.323], [-4.736, 8.148, -7.275], [0.031, 0.027, -7.275], [-3.14, 9.078, -7.516], [-0.015, 5.469, -7.306], [-1.557, 2.723, -7.293], [-3.168, 5.422, -7.292], [-1.558, 8.145, -7.255], [-4.746, 8.152, -5.345], [-3.142, 5.43, -5.388], [-1.544, 8.139, -5.337], [-1.569, 2.734, -5.393], [0.005, 5.444, -5.397], [0.0, 0.042, -5.346], [1.573, 2.744, -5.401], [-6.288, 9.094, -4.817], [-4.715, 6.348, -4.81], [-3.145, 9.081, -4.864], [-3.146, 3.626, -4.82], [-1.574, 6.339, -4.815], [3.143, 3.638, -4.821], [0.004, 3.633, -4.825], [-6.291, 9.08, -2.846], [-4.718, 6.356, -2.846], [-3.145, 9.08, -2.846], [-3.145, 3.632, -2.846], [-1.573, 6.356, -2.846], [3.145, 3.632, -2.846], [0.0, 3.632, -2.846], [-4.718, 8.172, -2.178], [-3.145, 5.448, -2.178], [-1.573, 8.172, -2.178], [-1.573, 2.724, -2.178], [0.0, 5.448, -2.178], [0.0, 0.0, -2.178], [1.573, 2.724, -2.178], [-4.718, 8.172, -0.286], [-3.145, 5.448, -0.286], [-1.573, 8.172, -0.286], [-1.573, 2.724, -0.286], [0.0, 5.448, -0.286], [0.0, 0.0, -0.286], [1.573, 2.724, -0.286], [-6.291, 9.08, 0.286], [-4.718, 6.356, 0.286], [-3.145, 9.08, 0.286], [-3.145, 3.632, 0.286], [-1.573, 6.356, 0.286], [3.145, 3.632, 0.286], [0.0, 3.632, 0.286], [-6.291, 9.08, 2.252], [-4.718, 6.356, 2.252], [-3.145, 9.08, 2.252], [-3.145, 3.632, 2.252], [-1.573, 6.356, 2.252], [3.145, 3.632, 2.252], [0.0, 3.632, 2.252], [-4.718, 8.172, 2.919], [-3.145, 5.448, 2.919], [-1.573, 8.172, 2.919], [-1.573, 2.724, 2.919], [0.0, 5.448, 2.919], [0.0, 0.0, 2.919], [1.573, 2.724, 2.919], [-4.716, 8.173, 4.807], [-3.144, 5.448, 4.807], [-1.571, 8.172, 4.807], [-1.572, 2.725, 4.807], [0.001, 5.449, 4.807], [-0.001, -0.0, 4.808], [1.574, 2.725, 4.807], [-6.291, 9.08, 5.386], [-4.718, 6.356, 5.391], [-3.144, 9.078, 5.396], [-3.146, 3.633, 5.396], [-1.572, 6.355, 5.394], [3.145, 3.634, 5.396], [0.0, 3.632, 5.391], [1.571, 0.909, 7.333], [-0.001, 3.63, 7.341], [-4.721, 6.36, 7.342], [-1.568, 6.351, 7.347], [-3.148, 3.641, 7.35], [-3.141, 9.077, 7.352], [3.145, 3.638, 7.353], [1.57, 2.72, 8.019], [-4.724, 8.176, 8.02], [-7.86, 8.173, 8.024], [0.006, 5.44, 8.028], [-1.564, 8.163, 8.032], [-3.15, 5.461, 8.03], [-1.578, 2.736, 8.033], [1.57, 2.712, 9.896], [-4.732, 8.184, 9.897], [-7.852, 8.174, 9.9], [0.02, 5.424, 9.908], [-3.157, 5.484, 9.91], [-1.547, 8.144, 9.913], [-1.584, 2.758, 9.914], [3.138, 3.644, 10.437], [-3.133, 9.061, 10.445], [-3.169, 3.673, 10.497], [1.567, 0.911, 10.516], [-1.549, 6.317, 10.508], [-4.737, 6.386, 10.517], [0.011, 3.608, 10.518], [3.106, 3.683, 11.999], [-3.083, 8.966, 12.009], [-3.334, 3.906, 12.08], [-1.419, 6.048, 12.097], [-4.863, 6.567, 12.131], [0.09, 3.453, 12.138], [1.545, 0.927, 12.149], [-3.099, 6.198, 13.658], [-0.732, 7.586, 13.657], [0.615, 5.202, 13.665], [-1.709, 3.84, 13.67], [-4.48, 8.582, 13.693], [1.995, 2.81, 13.702], [-6.804, 7.25, 13.707], [-0.319, 1.467, 13.713], [-2.595, 8.075, 15.09], [-3.597, 4.364, 15.091], [2.503, 4.696, 15.095], [3.886, 2.3, 15.104], [-1.221, 5.69, 15.098], [-4.962, 6.738, 15.131], [0.154, 3.32, 15.146], [1.533, 0.947, 15.167], [-4.466, 8.604, 16.628], [2.025, 2.814, 16.626], [0.646, 5.197, 16.597], [-0.736, 7.579, 16.596], [-6.829, 7.238, 16.627], [-0.338, 1.447, 16.637], [-1.717, 3.832, 16.609], [-3.093, 6.22, 16.607], [-4.963, 6.741, 18.067], [1.53, 0.938, 18.087], [0.156, 3.31, 18.067], [-1.225, 5.706, 18.056], [-2.615, 8.099, 18.075], [3.889, 2.3, 18.098], [2.526, 4.676, 18.076], [-3.585, 4.348, 18.057], [-4.477, 8.606, 19.574], [2.022, 2.816, 19.53], [0.648, 5.192, 19.48], [-0.737, 7.581, 19.48], [-6.826, 7.234, 19.533], [-0.328, 1.445, 19.576], [-1.71, 3.828, 19.494], [-3.096, 6.223, 19.498]]}, "structure_relaxed_in_r2scan": {"lattice_angstrom": [[4.718, 2.724, 0.0], [-7.864, 8.172, 0.0], [3.107, -2.698, 34.827]], "species": ["Be", "Be", "Be", "Be", "Be", "Be", "Be", "Be", "Pd", "Pd", "Pd", "Pd", "Pd", "Pd", "Pd", "Pd", "Be", "Be", "Be", "Be", "Be", "Be", "Be", "Be", "N", "N", "N", "N", "N", "N", "Ga", "Ga", "Ga", "Ga", "Ga", "Ga", "N", "N", "N", "Ga", "N", "N", "N", "N", "Al", "Al", "Al", "Al", "Al", "Al", "Al", "N", "N", "N", "N", "N", "N", "N", "Ga", "Ga", "Ga", "Ga", "Ga", "Ga", "Ga", "N", "N", "N", "N", "N", "N", "N", "Al", "Al", "Al", "Al", "Al", "Al", "Al", "N", "N", "N", "N", "N", "N", "N", "Ga", "Ga", "Ga", "Ga", "Ga", "Ga", "Ga", "N", "N", "N", "N", "N", "N", "N", "Al", "Al", "Al", "Al", "Al", "Al", "Al", "N", "N", "N", "N", "N", "N", "N", "Ga", "Ga", "Ga", "Ga", "Ga", "Ga", "Ga", "N", "N", "N", "N", "N", "N", "N", "Al", "Al", "Al", "Al", "Al", "Al", "Al", "N", "N", "N", "N", "N", "N", "N", "Be", "Be", "Be", "Be", "Be", "Be", "Be", "Pd", "Pd", "Pd", "Pd", "Pd", "Pd", "Pd", "Pd", "Be", "Be", "Be", "Be", "Be", "Be", "Be", "Be", "Pd", "Pd", "Pd", "Pd", "Pd", "Pd", "Pd", "Pd", "Be", "Be", "Be", "Be", "Be", "Be", "Be", "Be", "Pd", "Pd", "Pd", "Pd", "Pd", "Pd", "Pd", "Pd"], "cartesian_positions_angstrom": [[-4.332, 8.395, -13.883], [-6.688, 7.055, -13.882], [-0.569, 7.392, -13.813], [2.13, 2.614, -13.81], [-2.952, 6.032, -13.799], [-0.207, 1.245, -13.797], [0.78, 5.003, -13.772], [-1.581, 3.643, -13.751], [-6.203, 8.904, -12.532], [-4.819, 6.551, -12.534], [-2.465, 7.921, -12.506], [-3.837, 10.252, -12.508], [-1.055, 5.554, -12.48], [2.616, 4.45, -12.478], [-3.417, 4.167, -12.344], [0.258, 3.117, -12.348], [0.189, 0.839, -10.57], [-3.36, 6.447, -10.564], [2.555, 2.322, -10.541], [-1.008, 7.691, -10.53], [0.758, 5.011, -10.529], [-5.512, 7.722, -10.486], [-1.738, 4.694, -10.198], [-1.448, 2.591, -10.167], [-0.274, 3.852, -9.952], [-2.913, 3.43, -9.953], [3.395, 3.629, -9.898], [-6.13, 9.138, -9.905], [-1.847, 6.385, -9.889], [-4.9, 6.312, -9.887], [-0.004, 3.661, -8.014], [-3.152, 3.612, -8.005], [1.598, 0.946, -7.999], [-1.615, 6.344, -7.976], [3.169, 3.641, -7.982], [-4.721, 6.327, -7.984], [1.577, 2.753, -7.31], [-4.733, 8.153, -7.263], [0.035, 0.024, -7.261], [-3.139, 9.079, -7.549], [-0.015, 5.469, -7.301], [-1.558, 2.727, -7.283], [-3.17, 5.422, -7.276], [-1.56, 8.15, -7.242], [-4.744, 8.155, -5.355], [-3.144, 5.429, -5.395], [-1.548, 8.143, -5.345], [-1.569, 2.735, -5.402], [0.005, 5.446, -5.408], [0.002, 0.039, -5.354], [1.571, 2.746, -5.411], [-6.287, 9.096, -4.803], [-4.715, 6.35, -4.795], [-3.145, 9.082, -4.834], [-3.147, 3.626, -4.805], [-1.574, 6.34, -4.802], [3.144, 3.64, -4.807], [0.003, 3.635, -4.811], [-6.291, 9.08, -2.846], [-4.718, 6.356, -2.846], [-3.145, 9.08, -2.846], [-3.145, 3.632, -2.846], [-1.573, 6.356, -2.846], [3.145, 3.632, -2.846], [0.0, 3.632, -2.846], [-4.718, 8.172, -2.178], [-3.145, 5.448, -2.178], [-1.573, 8.172, -2.178], [-1.573, 2.724, -2.178], [0.0, 5.448, -2.178], [0.0, 0.0, -2.178], [1.573, 2.724, -2.178], [-4.718, 8.172, -0.286], [-3.145, 5.448, -0.286], [-1.573, 8.172, -0.286], [-1.573, 2.724, -0.286], [0.0, 5.448, -0.286], [0.0, 0.0, -0.286], [1.573, 2.724, -0.286], [-6.291, 9.08, 0.286], [-4.718, 6.356, 0.286], [-3.145, 9.08, 0.286], [-3.145, 3.632, 0.286], [-1.573, 6.356, 0.286], [3.145, 3.632, 0.286], [0.0, 3.632, 0.286], [-6.291, 9.08, 2.252], [-4.718, 6.356, 2.252], [-3.145, 9.08, 2.252], [-3.145, 3.632, 2.252], [-1.573, 6.356, 2.252], [3.145, 3.632, 2.252], [0.0, 3.632, 2.252], [-4.718, 8.172, 2.919], [-3.145, 5.448, 2.919], [-1.573, 8.172, 2.919], [-1.573, 2.724, 2.919], [0.0, 5.448, 2.919], [0.0, 0.0, 2.919], [1.573, 2.724, 2.919], [-4.716, 8.173, 4.818], [-3.144, 5.449, 4.818], [-1.572, 8.172, 4.818], [-1.573, 2.725, 4.818], [0.001, 5.449, 4.817], [-0.0, 0.0, 4.819], [1.574, 2.726, 4.818], [-6.29, 9.081, 5.379], [-4.718, 6.358, 5.382], [-3.143, 9.08, 5.388], [-3.145, 3.635, 5.386], [-1.571, 6.356, 5.385], [3.146, 3.634, 5.389], [0.001, 3.632, 5.381], [1.572, 0.909, 7.344], [0.002, 3.63, 7.347], [-4.719, 6.361, 7.349], [-1.566, 6.352, 7.354], [-3.146, 3.641, 7.356], [-3.14, 9.078, 7.362], [3.146, 3.638, 7.363], [1.572, 2.72, 8.002], [-4.722, 8.177, 8.003], [-7.859, 8.173, 8.01], [0.008, 5.441, 8.008], [-1.562, 8.164, 8.011], [-3.148, 5.462, 8.01], [-1.575, 2.737, 8.012], [1.568, 2.711, 9.9], [-4.732, 8.183, 9.902], [-7.85, 8.174, 9.912], [0.02, 5.425, 9.909], [-3.155, 5.484, 9.911], [-1.544, 8.147, 9.913], [-1.579, 2.759, 9.915], [3.138, 3.647, 10.422], [-3.13, 9.059, 10.432], [-3.164, 3.673, 10.47], [1.572, 0.913, 10.5], [-1.547, 6.321, 10.479], [-4.732, 6.387, 10.493], [0.015, 3.611, 10.496], [3.086, 3.699, 11.992], [-3.09, 8.94, 12.006], [-3.311, 3.864, 12.063], [-1.442, 6.099, 12.08], [-4.835, 6.54, 12.116], [0.083, 3.48, 12.124], [1.559, 0.933, 12.137], [-3.093, 6.208, 13.662], [-0.724, 7.586, 13.669], [0.619, 5.202, 13.674], [-1.71, 3.842, 13.67], [-4.479, 8.586, 13.693], [1.996, 2.812, 13.694], [-6.807, 7.244, 13.697], [-0.326, 1.463, 13.7], [-2.591, 8.074, 15.068], [-3.589, 4.371, 15.071], [2.505, 4.704, 15.066], [3.89, 2.302, 15.077], [-1.222, 5.689, 15.078], [-4.96, 6.742, 15.105], [0.149, 3.314, 15.11], [1.527, 0.942, 15.116], [-4.467, 8.608, 16.599], [2.024, 2.813, 16.584], [0.647, 5.197, 16.566], [-0.735, 7.583, 16.568], [-6.831, 7.243, 16.593], [-0.341, 1.449, 16.603], [-1.717, 3.834, 16.574], [-3.092, 6.225, 16.573], [-4.97, 6.738, 18.042], [1.529, 0.943, 18.054], [0.163, 3.319, 18.04], [-1.218, 5.71, 18.026], [-2.61, 8.112, 18.051], [3.887, 2.304, 18.078], [2.52, 4.669, 18.049], [-3.59, 4.347, 18.027], [-4.479, 8.604, 19.534], [2.022, 2.816, 19.48], [0.648, 5.198, 19.438], [-0.739, 7.583, 19.438], [-6.829, 7.242, 19.488], [-0.329, 1.452, 19.534], [-1.709, 3.831, 19.43], [-3.098, 6.225, 19.433]]}}, {"contact_face": "(100)", "contact_strains_percent": [1.5, -5.2], "area_angstrom2": 68.5, "formula": "Al32Be46Ga32N72Pd36", "electron_barrier_eV": 1.75, "hole_barrier_eV": 2.43, "interface_energy_J_per_m2": 0.25, "rough_electron_barrier_at_the_opposite_face_eV": 1.66, "k_mesh": [4, 4, 1], "largest_force_eV_per_angstrom": 0.084, "relaxation_settled": true, "thickest_mixed_layer_angstrom": 0.0, "contact_atoms": 82, "contact_atoms_over_3.6_angstrom_from_the_semiconductors": 45, "structure_from_the_learned_potential": {"lattice_angstrom": [[-3.145, 5.448, 0.0], [-7.864, -8.172, 0.0], [-1.814, -5.797, 34.924]], "species": ["Be", "Be", "Be", "Be", "Be", "Be", "Be", "Be", "Be", "Pd", "Pd", "Pd", "Pd", "Pd", "Pd", "Pd", "Pd", "Pd", "Be", "Be", "Be", "Be", "Be", "Be", "Be", "Be", "Be", "Be", "Be", "N", "N", "N", "N", "N", "N", "N", "N", "Ga", "Ga", "Ga", "Ga", "Ga", "Ga", "Ga", "Ga", "N", "N", "N", "N", "N", "N", "N", "N", "Al", "Al", "Al", "Al", "Al", "Al", "Al", "Al", "N", "N", "N", "N", "N", "N", "N", "N", "Ga", "Ga", "Ga", "Ga", "Ga", "Ga", "Ga", "Ga", "N", "N", "N", "N", "N", "N", "N", "N", "Al", "Al", "Al", "Al", "Al", "Al", "Al", "Al", "N", "N", "N", "N", "N", "N", "N", "N", "Ga", "Ga", "Ga", "Ga", "Ga", "Ga", "Ga", "Ga", "N", "N", "N", "N", "N", "N", "N", "N", "Al", "Al", "Al", "Al", "Al", "Al", "Al", "Al", "N", "N", "N", "N", "N", "N", "N", "N", "Ga", "Ga", "Ga", "Ga", "Ga", "Ga", "Ga", "Ga", "N", "N", "N", "N", "N", "N", "N", "N", "Al", "Al", "Al", "Al", "Al", "Al", "Al", "Al", "N", "N", "N", "N", "N", "N", "N", "N", "Be", "Be", "Be", "Be", "Be", "Be", "Be", "Be", "Pd", "Pd", "Pd", "Pd", "Pd", "Pd", "Pd", "Pd", "Pd", "Be", "Be", "Be", "Be", "Be", "Be", "Be", "Be", "Be", "Pd", "Pd", "Pd", "Pd", "Pd", "Pd", "Pd", "Pd", "Pd", "Be", "Be", "Be", "Be", "Be", "Be", "Be", "Be", "Be", "Pd", "Pd", "Pd", "Pd", "Pd", "Pd", "Pd", "Pd", "Pd"], "cartesian_positions_angstrom": [[-2.271, 2.293, -13.966], [-7.841, -7.402, -13.923], [-5.024, -2.545, -13.897], [-5.943, 1.428, -13.888], [-8.736, -3.371, -13.928], [-4.556, 3.85, -13.907], [-6.412, -5.029, -13.884], [-3.643, -0.106, -13.888], [-7.416, -1.01, -13.846], [-8.318, -5.385, -12.646], [-5.508, -0.557, -12.586], [-4.076, 1.871, -12.591], [-2.67, 4.284, -12.617], [-6.935, -2.992, -12.537], [-1.784, 0.37, -12.54], [-3.213, -2.057, -12.513], [-4.642, -4.48, -12.49], [-9.202, -1.437, -12.372], [-8.304, -3.844, -10.709], [-7.585, -1.802, -10.548], [-6.119, -4.886, -10.511], [-8.49, -6.241, -10.438], [-10.442, -3.36, -10.415], [-4.509, -0.588, -10.229], [-3.208, 1.79, -10.222], [-4.709, -2.695, -10.231], [-1.88, -0.676, -10.202], [-6.374, 0.366, -10.205], [-5.118, 2.68, -10.227], [-9.072, -2.508, -10.002], [-6.06, -1.44, -9.939], [-3.262, -1.7, -9.914], [-3.621, 3.611, -9.92], [-4.692, -4.344, -9.912], [-1.788, 0.953, -9.9], [-4.782, 1.05, -9.891], [-7.605, -5.026, -9.875], [-7.808, -4.631, -7.968], [-9.365, -1.928, -8.029], [-6.277, -1.775, -7.928], [-4.739, -4.526, -7.913], [-1.597, 0.941, -7.914], [-3.203, 3.645, -7.925], [-4.744, 0.948, -7.846], [-3.183, -1.782, -7.845], [-7.861, -8.148, -7.334], [-7.792, -2.794, -7.325], [-9.461, -5.409, -7.311], [-6.242, -5.557, -7.313], [-4.739, -2.711, -7.26], [-6.308, 0.025, -7.256], [-3.167, 0.034, -7.25], [-4.757, 2.756, -7.236], [-7.845, -2.749, -5.401], [-6.3, 0.005, -5.356], [-4.726, 2.74, -5.342], [-6.277, -5.487, -5.398], [-4.73, -2.723, -5.356], [-3.149, 0.016, -5.349], [-9.436, -5.435, -5.392], [0.01, 0.008, -5.401], [-9.42, -1.844, -4.825], [-4.73, -4.542, -4.814], [-3.158, -1.806, -4.806], [-7.848, -4.561, -4.834], [-6.299, -1.814, -4.813], [-4.726, 0.918, -4.805], [-3.145, 3.642, -4.821], [-1.565, 0.916, -4.828], [-9.436, -1.816, -2.846], [-4.718, -4.54, -2.846], [-3.145, -1.816, -2.846], [-7.864, -4.54, -2.846], [-6.291, -1.816, -2.846], [-4.718, 0.908, -2.846], [-3.145, 3.632, -2.846], [-1.573, 0.908, -2.846], [-7.864, -2.724, -2.178], [-6.291, 0.0, -2.178], [-4.718, 2.724, -2.178], [-6.291, -5.448, -2.178], [-4.718, -2.724, -2.178], [-3.145, 0.0, -2.178], [-9.436, -5.448, -2.178], [0.0, 0.0, -2.178], [-7.864, -2.724, -0.286], [-6.291, 0.0, -0.286], [-4.718, 2.724, -0.286], [-6.291, -5.448, -0.286], [-4.718, -2.724, -0.286], [-3.145, 0.0, -0.286], [-9.436, -5.448, -0.286], [0.0, 0.0, -0.286], [-9.436, -1.816, 0.286], [-4.718, -4.54, 0.286], [-3.145, -1.816, 0.286], [-7.864, -4.54, 0.286], [-6.291, -1.816, 0.286], [-4.718, 0.908, 0.286], [-3.145, 3.632, 0.286], [-1.573, 0.908, 0.286], [-9.436, -1.816, 2.252], [-4.718, -4.54, 2.252], [-3.145, -1.816, 2.252], [-7.864, -4.54, 2.252], [-6.291, -1.816, 2.252], [-4.718, 0.908, 2.252], [-3.145, 3.632, 2.252], [-1.573, 0.908, 2.252], [-7.864, -2.724, 2.919], [-6.291, 0.0, 2.919], [-4.718, 2.724, 2.919], [-6.291, -5.448, 2.919], [-4.718, -2.724, 2.919], [-3.145, 0.0, 2.919], [-9.436, -5.448, 2.919], [0.0, 0.0, 2.919], [-7.863, -2.724, 4.806], [-6.291, 0.001, 4.807], [-4.718, 2.724, 4.808], [-6.288, -5.448, 4.808], [-4.716, -2.723, 4.807], [-3.143, 0.001, 4.806], [-9.435, -5.448, 4.805], [0.002, -0.0, 4.808], [-9.436, -1.818, 5.394], [-4.717, -4.538, 5.395], [-3.144, -1.813, 5.395], [-7.864, -4.541, 5.388], [-6.29, -1.817, 5.388], [-4.718, 0.907, 5.39], [-3.145, 3.63, 5.393], [-1.572, 0.909, 5.393], [-6.289, -1.818, 7.336], [-7.863, -4.539, 7.337], [-4.719, 0.904, 7.34], [-1.569, 0.915, 7.346], [-3.148, 3.624, 7.347], [-3.143, -1.804, 7.349], [-9.438, -1.821, 7.35], [-4.717, -4.532, 7.351], [-6.292, -0.007, 8.016], [-6.294, -5.448, 8.019], [-7.858, -2.727, 8.022], [-4.726, 2.716, 8.024], [-3.153, 5.438, 8.026], [-4.714, -2.71, 8.032], [-3.14, 0.016, 8.036], [-9.431, -5.441, 8.034], [-6.298, -0.021, 9.892], [-6.298, -5.444, 9.893], [-7.851, -2.731, 9.901], [-4.74, 2.696, 9.9], [-3.163, 5.421, 9.904], [-3.13, 0.043, 9.919], [-4.706, -2.686, 9.915], [-9.42, -5.429, 9.918], [-4.713, -4.524, 10.434], [-9.443, -1.834, 10.437], [-3.169, 3.591, 10.49], [-3.12, -1.773, 10.494], [-4.743, 0.88, 10.51], [-1.542, 0.938, 10.52], [-6.296, -1.824, 10.52], [-7.847, -4.53, 10.522], [-4.672, -4.486, 11.996], [-9.476, -1.897, 12.0], [-3.306, 3.373, 12.073], [-2.936, -1.571, 12.073], [-4.872, 0.701, 12.12], [-1.369, 1.113, 12.127], [-6.348, -1.883, 12.149], [-7.763, -4.476, 12.151], [-3.117, 0.89, 13.645], [-5.357, 2.425, 13.667], [-0.851, -0.605, 13.667], [-9.577, -4.88, 13.68], [-6.76, -0.007, 13.688], [-4.523, -1.503, 13.683], [-8.174, -2.454, 13.703], [-7.328, -6.349, 13.702], [-5.928, -3.914, 13.714], [-4.061, -3.472, 15.085], [-2.67, -1.039, 15.085], [-8.619, -0.461, 15.095], [-10.029, -2.898, 15.092], [-3.552, 2.844, 15.093], [-1.29, 1.376, 15.111], [-4.942, 0.428, 15.112], [-6.352, -1.974, 15.145], [-7.756, -4.388, 15.148], [-4.501, -1.519, 16.594], [-5.382, 2.413, 16.585], [-3.111, 0.902, 16.599], [-5.908, -3.939, 16.603], [-6.787, -0.011, 16.6], [-7.315, -6.361, 16.608], [-8.195, -2.432, 16.611], [-0.844, -0.61, 16.596], [-9.591, -4.851, 16.616], [-4.949, 0.453, 18.04], [-2.665, -1.063, 18.051], [-3.546, 2.88, 18.054], [-6.354, -1.974, 18.034], [-4.07, -3.494, 18.045], [-7.757, -4.403, 18.05], [-8.632, -0.464, 18.062], [-1.281, 1.347, 18.062], [-10.022, -2.882, 18.065], [-4.519, -1.533, 19.452], [-5.371, 2.418, 19.451], [-3.116, 0.888, 19.517], [-5.926, -3.948, 19.469], [-6.785, -0.002, 19.488], [-7.321, -6.37, 19.501], [-8.182, -2.423, 19.505], [-0.834, -0.612, 19.501], [-9.58, -4.852, 19.529]]}, "structure_relaxed_in_r2scan": {"lattice_angstrom": [[-3.145, 5.448, 0.0], [-7.864, -8.172, 0.0], [-1.819, -5.771, 34.961]], "species": ["Be", "Be", "Be", "Be", "Be", "Be", "Be", "Be", "Be", "Pd", "Pd", "Pd", "Pd", "Pd", "Pd", "Pd", "Pd", "Pd", "Be", "Be", "Be", "Be", "Be", "Be", "Be", "Be", "Be", "Be", "Be", "N", "N", "N", "N", "N", "N", "N", "N", "Ga", "Ga", "Ga", "Ga", "Ga", "Ga", "Ga", "Ga", "N", "N", "N", "N", "N", "N", "N", "N", "Al", "Al", "Al", "Al", "Al", "Al", "Al", "Al", "N", "N", "N", "N", "N", "N", "N", "N", "Ga", "Ga", "Ga", "Ga", "Ga", "Ga", "Ga", "Ga", "N", "N", "N", "N", "N", "N", "N", "N", "Al", "Al", "Al", "Al", "Al", "Al", "Al", "Al", "N", "N", "N", "N", "N", "N", "N", "N", "Ga", "Ga", "Ga", "Ga", "Ga", "Ga", "Ga", "Ga", "N", "N", "N", "N", "N", "N", "N", "N", "Al", "Al", "Al", "Al", "Al", "Al", "Al", "Al", "N", "N", "N", "N", "N", "N", "N", "N", "Ga", "Ga", "Ga", "Ga", "Ga", "Ga", "Ga", "Ga", "N", "N", "N", "N", "N", "N", "N", "N", "Al", "Al", "Al", "Al", "Al", "Al", "Al", "Al", "N", "N", "N", "N", "N", "N", "N", "N", "Be", "Be", "Be", "Be", "Be", "Be", "Be", "Be", "Pd", "Pd", "Pd", "Pd", "Pd", "Pd", "Pd", "Pd", "Pd", "Be", "Be", "Be", "Be", "Be", "Be", "Be", "Be", "Be", "Pd", "Pd", "Pd", "Pd", "Pd", "Pd", "Pd", "Pd", "Pd", "Be", "Be", "Be", "Be", "Be", "Be", "Be", "Be", "Be", "Pd", "Pd", "Pd", "Pd", "Pd", "Pd", "Pd", "Pd", "Pd"], "cartesian_positions_angstrom": [[-2.26, 2.268, -14.018], [-7.836, -7.422, -13.963], [-5.001, -2.568, -13.931], [-5.928, 1.4, -13.923], [-8.727, -3.413, -14.001], [-4.548, 3.835, -13.964], [-6.376, -5.06, -13.908], [-3.633, -0.127, -13.931], [-7.406, -1.026, -13.876], [-8.301, -5.422, -12.722], [-5.482, -0.587, -12.636], [-4.063, 1.847, -12.648], [-2.653, 4.259, -12.699], [-6.922, -3.026, -12.624], [-1.774, 0.346, -12.588], [-3.184, -2.079, -12.583], [-4.618, -4.514, -12.523], [-9.186, -1.496, -12.425], [-8.29, -3.861, -10.781], [-7.533, -1.861, -10.6], [-6.145, -4.859, -10.541], [-8.53, -6.203, -10.502], [-10.414, -3.415, -10.489], [-4.518, -0.571, -10.249], [-3.234, 1.794, -10.23], [-4.72, -2.676, -10.171], [-1.878, -0.665, -10.197], [-6.387, 0.367, -10.174], [-5.125, 2.687, -10.248], [-9.062, -2.522, -10.022], [-6.06, -1.432, -9.901], [-3.274, -1.69, -9.891], [-3.638, 3.628, -9.891], [-4.708, -4.329, -9.903], [-1.807, 0.973, -9.901], [-4.801, 1.059, -9.848], [-7.621, -5.02, -9.871], [-7.811, -4.632, -7.993], [-9.359, -1.94, -8.08], [-6.284, -1.762, -7.932], [-4.751, -4.523, -7.926], [-1.595, 0.951, -7.94], [-3.211, 3.652, -7.944], [-4.744, 0.956, -7.851], [-3.182, -1.778, -7.858], [-7.858, -8.14, -7.335], [-7.793, -2.793, -7.317], [-9.466, -5.404, -7.305], [-6.244, -5.565, -7.315], [-4.741, -2.706, -7.253], [-6.314, 0.038, -7.241], [-3.163, 0.038, -7.24], [-4.761, 2.761, -7.218], [-7.848, -2.748, -5.409], [-6.305, 0.01, -5.356], [-4.728, 2.743, -5.341], [-6.28, -5.489, -5.41], [-4.733, -2.72, -5.36], [-3.148, 0.018, -5.353], [-9.439, -5.434, -5.4], [0.01, 0.012, -5.413], [-9.422, -1.842, -4.817], [-4.734, -4.538, -4.805], [-3.161, -1.803, -4.794], [-7.849, -4.561, -4.826], [-6.301, -1.81, -4.804], [-4.726, 0.919, -4.794], [-3.146, 3.646, -4.812], [-1.566, 0.918, -4.818], [-9.436, -1.816, -2.846], [-4.718, -4.54, -2.846], [-3.145, -1.816, -2.846], [-7.864, -4.54, -2.846], [-6.291, -1.816, -2.846], [-4.718, 0.908, -2.846], [-3.145, 3.632, -2.846], [-1.573, 0.908, -2.846], [-7.864, -2.724, -2.178], [-6.291, 0.0, -2.178], [-4.718, 2.724, -2.178], [-6.291, -5.448, -2.178], [-4.718, -2.724, -2.178], [-3.145, 0.0, -2.178], [-9.436, -5.448, -2.178], [0.0, 0.0, -2.178], [-7.864, -2.724, -0.286], [-6.291, 0.0, -0.286], [-4.718, 2.724, -0.286], [-6.291, -5.448, -0.286], [-4.718, -2.724, -0.286], [-3.145, 0.0, -0.286], [-9.436, -5.448, -0.286], [0.0, 0.0, -0.286], [-9.436, -1.816, 0.286], [-4.718, -4.54, 0.286], [-3.145, -1.816, 0.286], [-7.864, -4.54, 0.286], [-6.291, -1.816, 0.286], [-4.718, 0.908, 0.286], [-3.145, 3.632, 0.286], [-1.573, 0.908, 0.286], [-9.436, -1.816, 2.252], [-4.718, -4.54, 2.252], [-3.145, -1.816, 2.252], [-7.864, -4.54, 2.252], [-6.291, -1.816, 2.252], [-4.718, 0.908, 2.252], [-3.145, 3.632, 2.252], [-1.573, 0.908, 2.252], [-7.864, -2.724, 2.919], [-6.291, 0.0, 2.919], [-4.718, 2.724, 2.919], [-6.291, -5.448, 2.919], [-4.718, -2.724, 2.919], [-3.145, 0.0, 2.919], [-9.436, -5.448, 2.919], [0.0, 0.0, 2.919], [-7.864, -2.725, 4.811], [-6.291, -0.0, 4.812], [-4.718, 2.724, 4.813], [-6.289, -5.449, 4.814], [-4.716, -2.724, 4.812], [-3.144, 0.001, 4.811], [-9.436, -5.448, 4.811], [0.001, -0.001, 4.814], [-9.436, -1.818, 5.392], [-4.718, -4.539, 5.391], [-3.144, -1.814, 5.391], [-7.864, -4.541, 5.385], [-6.291, -1.818, 5.383], [-4.718, 0.906, 5.386], [-3.145, 3.629, 5.39], [-1.572, 0.909, 5.39], [-6.288, -1.819, 7.34], [-7.86, -4.54, 7.343], [-4.716, 0.902, 7.344], [-1.567, 0.915, 7.35], [-3.145, 3.623, 7.352], [-3.14, -1.805, 7.354], [-9.436, -1.821, 7.356], [-4.715, -4.535, 7.355], [-6.288, -0.008, 8.005], [-6.291, -5.448, 8.01], [-7.856, -2.727, 8.01], [-4.722, 2.713, 8.01], [-3.15, 5.438, 8.014], [-4.712, -2.713, 8.015], [-3.138, 0.014, 8.023], [-9.428, -5.442, 8.022], [-6.29, -0.024, 9.894], [-6.297, -5.446, 9.9], [-7.848, -2.733, 9.902], [-4.735, 2.692, 9.9], [-3.164, 5.422, 9.904], [-3.13, 0.037, 9.92], [-4.709, -2.692, 9.908], [-9.419, -5.433, 9.919], [-4.708, -4.528, 10.427], [-9.442, -1.836, 10.429], [-3.166, 3.592, 10.476], [-3.121, -1.782, 10.47], [-4.738, 0.878, 10.502], [-1.545, 0.936, 10.51], [-6.294, -1.825, 10.505], [-7.848, -4.53, 10.51], [-4.649, -4.48, 11.992], [-9.47, -1.912, 11.995], [-3.283, 3.413, 12.062], [-2.981, -1.632, 12.052], [-4.851, 0.717, 12.114], [-1.392, 1.092, 12.119], [-6.328, -1.88, 12.132], [-7.791, -4.468, 12.137], [-3.112, 0.904, 13.674], [-5.358, 2.427, 13.681], [-0.847, -0.601, 13.687], [-9.581, -4.876, 13.692], [-6.757, -0.003, 13.69], [-4.511, -1.488, 13.694], [-8.168, -2.449, 13.697], [-7.325, -6.347, 13.693], [-5.918, -3.913, 13.7], [-4.061, -3.459, 15.057], [-2.664, -1.034, 15.072], [-8.619, -0.46, 15.062], [-10.022, -2.891, 15.061], [-3.554, 2.857, 15.081], [-1.275, 1.367, 15.099], [-4.941, 0.447, 15.104], [-6.34, -1.97, 15.098], [-7.748, -4.39, 15.105], [-4.499, -1.509, 16.564], [-5.38, 2.416, 16.567], [-3.104, 0.912, 16.603], [-5.903, -3.934, 16.563], [-6.787, -0.006, 16.575], [-7.306, -6.356, 16.573], [-8.185, -2.427, 16.57], [-0.838, -0.606, 16.584], [-9.58, -4.844, 16.597], [-4.949, 0.452, 18.048], [-2.66, -1.054, 18.049], [-3.536, 2.887, 18.062], [-6.35, -1.977, 18.027], [-4.074, -3.484, 18.035], [-7.742, -4.406, 18.053], [-8.636, -0.46, 18.058], [-1.263, 1.35, 18.077], [-10.012, -2.864, 18.053], [-4.518, -1.518, 19.413], [-5.369, 2.42, 19.422], [-3.108, 0.898, 19.521], [-5.917, -3.94, 19.439], [-6.786, 0.002, 19.464], [-7.311, -6.364, 19.478], [-8.178, -2.424, 19.461], [-0.824, -0.61, 19.478], [-9.57, -4.845, 19.512]]}}], "notes_on_the_results": {"notes": ["in cells 1 and 2 the two interfaces together hold much more N than the semiconductor's formula gives, as the search could add and remove atoms; a real contact with less N to draw on could have another barrier", "the search could add or remove atoms at the chemical potentials given, as if from a reservoir, and the interface energy includes what that gained; had the two crystals been their only source, with pure elements left over or the alloy's proportions shifted, the same cells would give 1.51 J/m², or less if those elements reacted in turn"]}, "run_times": ["structure search with the learned potential PET-MAD, 7 runs (106 to 218 atoms): 599 to 1,484 s each on 16 vCPUs (AMD EPYC, Intel Xeon).", "r²SCAN relaxation in our DFT code, 2 runs (189 to 218 atoms): 585 to 597 s each on 16 vCPUs (Intel Xeon).", "r²SCAN single point in our DFT code (189 atoms): 1,017 s on 16 vCPUs (Intel Xeon).", "r²SCAN single point in our DFT code (218 atoms): 352 s on 16 vCPUs (Intel Xeon)."]}